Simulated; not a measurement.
{"formula": "CaMnSe2", "space_group": "P-3m1", "property": "effective masses", "method": {"name": "r²SCAN without spin–orbit coupling or phonons, as the bare bands' conductivity masses, averaged over each edge's carriers at 300 K", "program": "The DFT code and BoltzTraP2 26.3.1", "known_error": "We have no test on magnets, whose masses depend strongly on the functional."}, "notes": ["A carrier's mass is the harmonic mean over directions.", "The distance to the next band is the least at one k-point, among the states within 0.1 eV of the edge.", "The masses are averaged over magnetic domains.", "The moments are held in their order, which a real crystal may have lost at 300 K. Another order, even of nearly the same energy, can halve or double a heavy mass.", "The magnetic cell is 4 times as large as the crystal's primitive cell. That folds the bands, so the next band can be the same one, brought from another wavevector.", "The remaining notes are on the crystal's structure and ground state.", "r²SCAN can choose the wrong magnetic order, or give one to a crystal that really has none."], "caution": "The crystal's structure or ground state is in some doubt; see the notes after the results.", "structure": {"cell": {"a": 3.976, "c": 6.758}, "sites": [["Ca", "1a", 0, 0, 0], ["Mn", "1b", 0, 0, 0.5], ["Se", "2d", "1/3", "2/3", 0.2729]], "relaxed_in": "r²SCAN", "starting_structure": "a calculated one from the Alexandria database"}, "values": {"electron_mass_mₑ": 0.66, "electron_masses_by_direction_mₑ": {"in the ab plane": 0.53, "along c": 1.3}, "electron_density_of_states_mass_mₑ": 1.2, "effective_density_of_conduction_states_at_300_K_per_cm3": 3.3e+19, "distance_to_the_next_conduction_band_of_its_spin_eV": 0.0, "hole_mass_mₑ": 1.0, "hole_masses_by_direction_mₑ": {"in the ab plane": 0.85, "along c": 1.5}, "hole_density_of_states_mass_mₑ": 2.1, "effective_density_of_valence_states_at_300_K_per_cm3": 7.7e+19, "distance_to_the_next_valence_band_of_its_spin_eV": 0.12}, "ground_state": {"method": "r²SCAN", "program": "dft", "energy_above_hull_meV_per_atom": 86, "magnetic_order": "antiferromagnetic"}, "notes_on_the_results": {"notes": ["The remaining notes are on the crystal's structure and ground state.", "Another structure of this formula, one from the Materials Project in space group R-3m, lies 27 meV per atom below the crystal.", "A non-collinear magnetic order, of which none was calculated, is likely to be lower.", "Without a U, the gap in r²SCAN of a compound with moments on an open d shell can be several times too narrow."]}, "run_times": {"this_property": ["r²SCAN single point with band energies, 7 runs (16 atoms, 144 k-points, spin-polarised): from 18 s (bands at 1 k-point) to 2.0 min (bands at 320 k-points) on 16 vCPUs (AMD EPYC), summing to 9.1 min.", "BoltzTraP2, band interpolation and Boltzmann transport (16 atoms, 16 bands, 799 irreducible k-points): 25 s on 4 vCPUs (AMD EPYC).", "Together these used 2.4 vCPU-hours."]}}